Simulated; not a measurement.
{"step": "CHCHCHCHC* → CCHCHCHC* + H*", "face": "θ-CuAl₂(101)", "about": "Part of a network of reactions for the thermal atomic layer deposition of CuAl2 on itself. The slab was cut from the crystal at rev-vdW-DF2's lattice (a = 6.044, c = 4.870 Å), and is 6.3 Å thick, with its lowest 42% of atoms held and Al and Cu outermost. In rev-vdW-DF2 its surface energy is 20% above that of the lowest face that was tried, (001), at chemical potentials midway between those of the film's equilibria with its two neighbouring solids. In rev-vdW-DF2's tests of this slab with Cl, CO and an adatom, a finer k-mesh than the energies' moved an energy of adsorption by up to 0.03 eV (2.5%), a wider cell (where the site was the same) by 0.01 eV (1.1%), and more held layers by 0.11 eV (10.4%), where the percentages are of those energies' mean size. By rev-vdW-DF2's static energies this ending would take up more Al even at the film's Al-poor limit, so a lone fragment here binds to a face that would probably be partly covered. The film is taken to be this form of the crystal, though it may grow in another, or be amorphous.", "method": "Plane-wave PAW DFT in our DFT code. rev-vdW-DF2 made the structures and vibrations, from starts that learned potentials proposed, and r²SCAN+rVV10, optB88-vdW and RPBE are single points on those structures. optB88-vdW is close kin to rev-vdW-DF2, so their agreement shows little, and RPBE has no dispersion, so it binds large fragments too weakly. A star marks what is adsorbed. Each fragment is alone in its cell on a clean face, where a film that grows is crowded and rough. Energies are electronic, with no zero-point energy unless they say so. The slab is Al48Cu24, with its lowest 30 atoms held, in a cell of 1.41 nm² by 22.5 Å, with a dipole correction. Its k-mesh is 2×2 shifted for structures and 3×3 shifted for energies, which are extrapolated from a Gaussian smearing of 0.2 eV. Each energy had a search for lower electronic states. rev-vdW-DF2's also tested for a magnet, and the other methods have spin only where it found one. Wavenumbers are with the slab held still, so by the reduced mass the stretch of a bond to one of its atoms is too low, by up to about half where that atom is much the lighter. Reactants and products are each at their lowest found, and apart, from runs that aren't among those timed here. Atoms count as bonded within 1.22 times the sum of their covalent radii plus 0.1 Å, and hollows of different stacking aren't told apart.", "search": "The learned potential PET-MAD began 18 scans and 40 guesses with the bonds half made, and refined the lowest, which it also tried at 24 other places. Another learned potential climbed from 32 copies of the lowest tops. DFT tried 4 of the lowest paths, and a lower one may exist. Moves between sites and conformers are taken to be faster than the step. One calculator jumped between all these structures, which is the likely cause of any warning on its trajectory's energy.", "known_errors": ["Against 15 barriers of small molecules on Ru, Rh, Ir and NiAl, derived from measurements (three are those of functionals that match molecular beams, one of them RPBE), the mean absolute error was 0.41 eV (46% of the mean size) in rev-vdW-DF2, 0.50 (55%) in r²SCAN+rVV10, 0.35 (39%) in optB88-vdW and 0.16 (18%) in RPBE. On average rev-vdW-DF2 put the 7 from the gas 0.56 eV (77%) too low, the 5 splittings on the surface 0.29 eV (31%) too low and the 3 recombinations 0.28 eV (22%) too high. In rev-vdW-DF2, 29 differences between them of over 0.2 eV (0.87 on average) were 58% off, and 86% had the right sign. So rev-vdW-DF2 missed our pass mark (0.2 eV and 25%, with differences under 50% off and 85% right in sign). RPBE met it. Trends between faces are barely tested. No measured case had a halogen, a precursor or a large ligand, or was on Mo or a silicide.", "A random 162 steps were searched again on PET-MAD alone, about three times as hard and from another seed. In rev-vdW-DF2 its top was over 0.1 eV lower (about 14% of a typical barrier) in 24, and that much higher in 11. Only 10 of the lower ones were converged saddles that lead to the products, and those were at most 0.5 eV lower.", "As a test of the program alone, VASP made r²SCAN+rVV10 single points on the same structures for 1099 steps of smaller fragments without spin. Its barriers differed from our DFT code's by a mean 0.004 eV (0.6% of their mean size), and by at most 0.03."], "outcome": "The top is a saddle that was converged on DFT's forces, with a negative curvature along its mode. DFT relaxations from its two sides gave the structures before and after it. Those could stop at 0.05 eV/Å, so either may be a shelf and no true minimum.", "top_above_the_reactants_eV": {"rev-vdW-DF2": 1.3, "r²SCAN+rVV10": 1.32, "optB88-vdW": 1.31, "RPBE": 1.14, "range": "0.18 eV, 14% of their mean size (0.02 eV without RPBE)"}, "reaction_energy_eV": {"rev-vdW-DF2": 0.4, "r²SCAN+rVV10": 0.19, "optB88-vdW": 0.4, "RPBE": 0.52, "range": "0.33 eV, 87% of their mean size (0.21 eV without RPBE)", "signs": "agree"}, "rates": {"about": "By transition-state theory, at kT/h over the highest in free energy of the top and the two sides, with no tunnelling, diffusion or count of equivalent paths. Where two fragments meet, a constant is per site, and is to be multiplied by both coverages. The adsorbate's atoms vibrate harmonically on a rigid slab, with imaginary modes and those under 50 cm⁻¹ raised to that, which understates the entropy of what is loosely bound.", "°C": [200, 300, 400], "forward": {"rev-vdW-DF2_zero_point_change_to_the_top_eV": -0.17, "rev-vdW-DF2_prefactor_over_the_top_at_300_°C_per_s": "8.5e+12", "log10_rate_constant_per_s": {"rev-vdW-DF2": [0.8, 2.9, 4.5], "r²SCAN+rVV10": [0.5, 2.7, 4.3], "optB88-vdW": [0.7, 2.9, 4.4], "RPBE": [2.5, 4.4, 5.7], "range": [2.0, 1.7, 1.4], "range_without_RPBE": [0.3, 0.2, 0.2]}}, "backward": {"rev-vdW-DF2_zero_point_change_to_the_top_eV": -0.04, "rev-vdW-DF2_prefactor_over_the_top_at_300_°C_per_s": "1.7e+13", "log10_rate_constant_per_s": {"rev-vdW-DF2": [4.0, 5.7, 6.8], "r²SCAN+rVV10": [1.5, 3.6, 5.1], "optB88-vdW": [4.0, 5.6, 6.8], "RPBE": [7.0, 8.1, 8.9], "range": [5.5, 4.5, 3.8], "range_without_RPBE": [2.5, 2.1, 1.7]}}}, "in_rev-vdW-DF2": {"apart": {"CHCHCHCHC*": "C to 4 Al; C to 1 Al; C to 1 Cu; C to 1 Al and 1 Cu", "CCHCHCHC*": "C to 2 Al and 1 Cu; C to 1 Cu; C to 1 Al (×2); C to 3 Al", "H*": "H to 1 Al and 1 Cu"}, "along_the_path": {"before": {"eV_against_the_top_on_the_structures_mesh": -0.78, "parting_C8–H9_Å": 1.12, "bonded": "C to 2 Al and 1 Cu (×2); H to 1 Al"}, "top": {"eV_against_the_top_on_the_structures_mesh": 0.0, "parting_C8–H9_Å": 1.65, "bonded": "C to 2 Al and 1 Cu (×2); H to 2 Al"}, "after": {"eV_against_the_top_on_the_structures_mesh": -0.48, "parting_C8–H9_Å": 2.63, "bonded": "C to 2 Al and 1 Cu (×2); H to 2 Al"}}, "at_the_top": {"bonds_to_the_slab_Å": {"C1–Al(s)": [1.97, 1.97], "C1–Cu(s)": [2.11], "C8–Cu(s)": [2.01], "C8–Al(s)": [2.03, 2.06], "H9–Al(s)": [1.84, 1.86]}, "own_bonds_Å": {"C1–C2": 1.4, "C2–H3": 1.1, "C2–C4": 1.44, "C4–H5": 1.09, "C4–C6": 1.39, "C6–H7": 1.1, "C6–C8": 1.43}, "bader_charge_e": -3.34, "bader_charges_e": {"C1": -1.42, "C2": -0.06, "H3": 0.02, "C4": -0.04, "H5": 0.02, "C6": -0.01, "H7": 0.02, "C8": -1.28, "H9": -0.59}, "work_function_eV": {"clean": 4.6, "with_it": 4.45}, "d_band_centre_of_the_bonded_atoms_when_clean_eV": -3.3, "largest_move_of_a_slab_atom_Å": 0.82, "wavenumbers_cm-1": "1029i 103 188 231 288 334 387 413 487 513 583 711 801 840 874 920 942 1043 1116 1216 1241 1329 1404 1462 2954 2984 3052", "structure_Å": "C1 0.00 0.00 0.94; C2 -0.56 -0.76 1.98; H3 0.08 -1.48 2.51; C4 -1.87 -0.59 2.56; H5 -2.01 -1.07 3.53; C6 -2.96 0.10 2.05; H7 -3.84 0.13 2.71; C8 -3.09 0.62 0.72; H9 -2.91 -0.64 -0.32; Al(s) 1.57 0.07 -0.24; Cu(s) -0.39 -1.70 -0.25; Al(s) -1.26 1.13 -0.07; Al(s) -4.64 -0.01 -0.43; Cu(s) -3.46 2.35 -0.24; Al(s) -2.42 -1.53 -1.88"}}, "notes_on_the_results": {"doubts": ["The top moves an atom of the slab by 0.82 Å, so it doesn't simply lie on the face as that was cut."]}, "run_times": ["a search for a fragment's poses with the learned potential PET-MAD (81 atoms): 580 s on 16 vCPUs (AMD EPYC).", "a search for a step's saddles with the learned potential PET-MAD (81 atoms): 418 s on 16 vCPUs (AMD EPYC).", "rev-vdW-DF2 search for a saddle and its ends in our DFT code, with the learned potential PET-MAD choosing the steps, 2 runs (81 atoms): 339 to 504 s each on 16 vCPUs (AMD EPYC, Intel Xeon).", "rev-vdW-DF2 relaxation of a slab in our DFT code (72 atoms): 53 s on 16 vCPUs (Intel Xeon).", "rev-vdW-DF2 single point on a slab in our DFT code, with a search for lower electronic states, 3 runs (72 to 81 atoms): 18 to 325 s each on 16 vCPUs (AMD EPYC, Intel Xeon).", "r²SCAN+rVV10 single point on a slab in our DFT code, with a search for lower electronic states, 2 runs (72 to 81 atoms): 152 to 156 s each on 16 vCPUs (AMD EPYC, Intel Xeon).", "optB88-vdW single point on a slab in our DFT code, with a search for lower electronic states, 2 runs (72 to 81 atoms): 28 to 33 s each on 16 vCPUs (AMD EPYC).", "RPBE single point on a slab in our DFT code, with a search for lower electronic states, 2 runs (72 to 81 atoms): 21 to 44 s each on 16 vCPUs (AMD EPYC, Intel Xeon).", "searches for saddles and their ends with a learned potential, and not DFT (81 atoms): 14 s on one shared H100.", "rev-vdW-DF2 force constants of an adsorbate by finite differences in our DFT code, 2 runs (81 atoms): 343 to 1,060 s each on 16 vCPUs (AMD EPYC, Intel Xeon)."]}